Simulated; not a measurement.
{"step": "HCOOH* → HCOO* + H*", "covered_by": "(Cp)*, 3 in the cell, or 1.9 a nm²", "abbreviations": {"Cp": "cyclopentadienyl, C5H5"}, "face": "Ir(111)", "about": "Part of a network of reactions for the thermal atomic layer deposition of Ir on itself. The slab was cut from the crystal at rev-vdW-DF2's lattice (a = 3.859 Å), and is 11.1 Å thick, with its lowest 67% of atoms held. In rev-vdW-DF2's tests of this slab with Cl, CO and an adatom, a finer k-mesh than the energies' moved an energy of adsorption by up to 0.02 eV (1.0%), a wider cell (where the site was the same) by 0.05 eV (2.3%), and more held layers by 0.06 eV (2.9%), where the percentages are of those energies' mean size.", "method": "Plane-wave PAW DFT in our DFT code. rev-vdW-DF2 made the structures and vibrations, from starts that learned potentials proposed, and r²SCAN+rVV10, optB88-vdW and RPBE are single points on those structures. optB88-vdW is close kin to rev-vdW-DF2, so their agreement shows little. RPBE has no dispersion, so it binds large fragments too weakly, to the slab and to each other. A star marks what is adsorbed. Energies are electronic, with no zero-point energy unless they say so. PET-MAD ran with D3 dispersion. The slab is Ir150, with its lowest 100 atoms held, in a cell of 1.61 nm² by 27.5 Å, with a dipole correction. Its k-mesh is 2×2 shifted for structures and 3×3 shifted for energies, which are extrapolated from a Gaussian smearing of 0.2 eV. Each energy had a search for lower electronic states. rev-vdW-DF2's also tested for a magnet, and the other methods have spin only where it found one. In a bond or a structure the slab's atoms are marked (s) and the layer's (l), and z is from the slab's highest atom under the layer alone. Atoms count as bonded within 1.22 times the sum of their covalent radii plus 0.1 Å, and hollows of different stacking aren't told apart. Wavenumbers are with the slab held still, so by the reduced mass the stretch of a bond to one of its atoms is too low, by up to about half where that atom is much the lighter. The layer is held still too, so the stretch of a heavy atom's bond to one of its light atoms can be several times too low. The layer's copies are spectators, and whatever the equation names is added to them. Every structure has that same count, which stay whole on the slab but are arranged anew, and its energy is taken against the layer alone, as its own search arranged it, which needn't be the lowest way. What is added can squeeze the spectators into the rest of a small cell, which can cost more than on a wide face at this coverage. Only a metal atom that is added, bare or in a complex, may bond to spectators, and not if one of its ligands is their like. Any other bond to one counts as another species, and so as another step. Whether such a layer would form, or last at a process's temperature, isn't tested here. Each reactant and product is at its lowest found, in a cell of its own with the whole layer.", "the_layer_alone_in_rev-vdW-DF2": {"copies_by_their_bonds": {"C to 1 Ir (×5)": 3}}, "search": "The learned potential PET-MAD began 18 scans and 40 guesses with the bonds half made, tried tops in 64 further arrangements of the spectators, and refined the lowest. DFT tried 3 of its lowest paths, and a lower one may exist. Moves between sites, of the spectators too, are taken to be faster than the step.", "known_errors": ["Against 15 barriers of small molecules on Ru, Rh, Ir and NiAl, derived from measurements (three are those of functionals that match molecular beams, one of them RPBE), the mean absolute error was 0.41 eV (46% of the mean size) in rev-vdW-DF2, 0.50 (55%) in r²SCAN+rVV10, 0.35 (39%) in optB88-vdW and 0.16 (18%) in RPBE. On average rev-vdW-DF2 put the 7 from the gas 0.56 eV (77%) too low, the 5 splittings on the surface 0.29 eV (31%) too low and the 3 recombinations 0.28 eV (22%) too high. In rev-vdW-DF2, 29 differences between them of over 0.2 eV (0.87 on average) were 58% off, and 86% had the right sign. So rev-vdW-DF2 missed our pass mark (0.2 eV and 25%, with differences under 50% off and 85% right in sign). RPBE met it. Trends between faces are barely tested. No measured case had a halogen, a precursor or a large ligand, or was on Mo or a silicide.", "That check is of clean faces. Among spectators only two values were checked, water's binding among O on Ru and CO's barrier to burning among O on Rh (with 0.44 of a layer, against the measured 0.5), and the mean absolute error was 0.18 eV (20% of the mean size) in rev-vdW-DF2, 0.33 (37%) in r²SCAN+rVV10, 0.18 (21%) in optB88-vdW and 0.27 (30%) in RPBE. These are too few for a pass.", "A lower arrangement may exist. A fragment that is no step's reactant has seldom had such a start.", "Of 161 random states and tops on covered faces, a search twice as long from another seed found one lower by over 0.1 eV for 29 (18%), by 1.12 eV at most, and only a higher one for 25. It found one for 1 of the 2 that had none.", "In 14 random cases with no spin in the narrower cells, VASP's r²SCAN+rVV10 gave the saddles' heights over their two ends within 0.008 eV of this program's on average (1.0% of their mean size), and 0.04 eV at worst."], "outcome": "The top is a saddle that was converged on DFT's forces, with a negative curvature along its mode. DFT relaxations from its two sides gave the structures before and after it. Those could stop at 0.05 eV/Å, so either may be a shelf and no true minimum.", "top_above_the_reactants_eV": {"covered": {"rev-vdW-DF2": 0.15, "r²SCAN+rVV10": 0.18, "optB88-vdW": 0.14, "RPBE": 0.15, "range": "0.04 eV, 26% of their mean size (0.04 eV without RPBE)"}, "clean": {"rev-vdW-DF2": 0.39, "r²SCAN+rVV10": 0.41, "optB88-vdW": 0.37, "RPBE": 0.43}}, "top_above_the_free_molecule_eV": {"covered": {"rev-vdW-DF2": -0.44, "r²SCAN+rVV10": -0.64, "optB88-vdW": -0.49, "RPBE": 0.44, "range": "1.08 eV, 215% of their mean size (0.20 eV without RPBE)", "signs": "differ, but only by RPBE's"}, "clean": {"rev-vdW-DF2": -0.35, "r²SCAN+rVV10": -0.55, "optB88-vdW": -0.38, "RPBE": 0.37}}, "top_above_the_products_eV": {"covered": {"rev-vdW-DF2": 0.9, "r²SCAN+rVV10": 1.1, "optB88-vdW": 0.89, "RPBE": 0.64, "range": "0.46 eV, 52% of their mean size (0.21 eV without RPBE)"}, "clean": {"rev-vdW-DF2": 1.01, "r²SCAN+rVV10": 1.2, "optB88-vdW": 1.0, "RPBE": 0.85}}, "reaction_energy_eV": {"covered": {"rev-vdW-DF2": -0.75, "r²SCAN+rVV10": -0.92, "optB88-vdW": -0.76, "RPBE": -0.49, "range": "0.43 eV, 59% of their mean size (0.17 eV without RPBE)", "signs": "agree"}, "clean": {"rev-vdW-DF2": -0.62, "r²SCAN+rVV10": -0.78, "optB88-vdW": -0.63, "RPBE": -0.43}}, "rise_of_the_top_from_the_clean_face_eV": {"rev-vdW-DF2": -0.1, "r²SCAN+rVV10": -0.09, "optB88-vdW": -0.11, "RPBE": 0.07, "range": "0.18 eV, of values near zero (0.02 eV without RPBE)", "signs": "differ, but only by RPBE's"}, "rates": {"about": "By transition-state theory, at kT/h over the highest in free energy of the top and the two sides, with no tunnelling, diffusion or count of equivalent paths. Where two fragments meet, a constant is per site, and is to be multiplied by both coverages. The adsorbate's atoms vibrate harmonically on a rigid slab, with imaginary modes and those under 50 cm⁻¹ raised to that, which understates the entropy of what is loosely bound. They leave out the layer's own vibrations and the entropy of its arrangements.", "°C": [200, 300, 400], "forward": {"rev-vdW-DF2_zero_point_change_to_the_top_eV": -0.15, "rev-vdW-DF2_prefactor_over_the_top_at_300_°C_per_s": "2.5e+12", "log10_rate_constant_per_s": {"rev-vdW-DF2": [12.3, 12.4, 12.4], "r²SCAN+rVV10": [12.1, 12.2, 12.3], "optB88-vdW": [12.5, 12.5, 12.6], "RPBE": [12.3, 12.4, 12.4], "range": [0.4, 0.3, 0.3], "range_without_RPBE": [0.4, 0.3, 0.3]}}, "backward": {"rev-vdW-DF2_zero_point_change_to_the_top_eV": -0.09, "rev-vdW-DF2_prefactor_over_the_top_at_300_°C_per_s": "2.0e+13", "log10_rate_constant_per_s": {"rev-vdW-DF2": [4.7, 6.2, 7.3], "r²SCAN+rVV10": [2.5, 4.4, 5.8], "optB88-vdW": [4.7, 6.3, 7.3], "RPBE": [7.4, 8.5, 9.3], "range": [4.9, 4.1, 3.5], "range_without_RPBE": [2.2, 1.9, 1.5]}}, "from_the_gas": {"about": "Of an ideal gas that is trapped at every collision, and then either leaves or takes this step, on 15 sites a nm². It assumes a free way to where the path begins, which may be a ready hole in the layer, so the real chance may be orders of magnitude lower.", "collisions_per_site_and_s_at_10_Pa": [12000.0, 11000.0, 10000.0], "log10_chance_per_collision_if_the_way_in_is_free": {"rev-vdW-DF2": [0.0, 0.0, -0.2], "r²SCAN+rVV10": [0.0, 0.0, 0.0], "optB88-vdW": [0.0, 0.0, -0.1], "RPBE": [-7.5, -6.8, -6.3], "range": [7.5, 6.8, 6.3], "range_without_RPBE": [0.0, 0.0, 0.2]}}}, "in_rev-vdW-DF2": {"apart": {"HCOOH*": "O to 1 Ir", "H*": "H to 1 Ir", "HCOO*": "O to 1 Ir (×2)"}, "along_the_path": {"before": {"eV_against_the_top_on_the_structures_mesh": -0.11, "parting_O4–H5_Å": 1.05, "bonded": "O to 1 Ir"}, "top": {"eV_against_the_top_on_the_structures_mesh": 0.0, "parting_O4–H5_Å": 1.3, "bonded": "O to 1 Ir; H to 1 Ir"}, "after": {"eV_against_the_top_on_the_structures_mesh": -0.56, "parting_O4–H5_Å": 2.57, "bonded": "O to 1 Ir (×2); H to 1 Ir"}}, "at_the_top": {"bonds_to_the_slab_Å": {"O1–Ir(s)": [2.16], "H5–Ir(s)": [1.8]}, "own_bonds_Å": {"O1–C2": 1.26, "C2–H3": 1.11, "C2–O4": 1.27}, "bader_charge_e": -0.27, "bader_charges_e": {"O1": -1.1, "C2": 1.57, "H3": 0.06, "O4": -1.09, "H5": 0.29}, "work_function_eV": {"the_layer_alone": 4.04, "with_it": 3.99}, "wavenumbers_cm-1": "881i 83 101 121 254 293 347 695 702 965 989 1291 1338 1577 2898", "to_the_nearest_spectators_Å": ["O1–H(l) 2.46", "O4–H(l) 2.83", "O4–H(l) 2.83"], "structure_Å": "O1 0.00 0.00 2.05; C2 -0.71 0.59 2.91; H3 -0.55 0.26 3.96; O4 -1.57 1.51 2.74; H5 -1.57 1.91 1.50; Ir(s) -0.03 0.16 -0.10; Ir(s) -1.39 2.53 -0.18; H(l) 2.09 1.26 2.37; H(l) -4.30 0.79 2.48; H(l) -3.41 3.63 2.41"}}, "notes": ["Some of the clean face's values are from a cell of another width.", "In RPBE the reactant lies above the free molecule at this structure, so barriers and rates from that state mean little there."], "doubts": ["The barrier to getting through the layer from the gas has no estimate here, and may be what limits this step."], "run_times": ["a search for a fragment's layers with the learned potential PET-MAD (230 atoms): 4,885 s on 16 vCPUs (AMD EPYC).", "anneals by molecular dynamics, and relaxations with a learned potential, and not DFT (180 atoms): 146 s on one shared H100.", "relaxations with a learned potential, and not DFT (180 atoms): 1 s on one shared H100.", "rev-vdW-DF2 relaxation of a slab in our DFT code, 4 runs (180 atoms): 257 to 403 s each on 16 vCPUs (AMD EPYC, Intel Xeon).", "a run of our DFT code that needed more memory, 3 runs (180 to 185 atoms): 313 to 474 s each on 16 vCPUs (AMD EPYC, Intel Xeon).", "rev-vdW-DF2 single point on a slab in our DFT code, with a search for lower electronic states, 3 runs (180 to 185 atoms): 656 to 957 s each on 32 vCPUs (AMD EPYC, Intel Xeon).", "a search for a fragment's poses with the learned potential PET-MAD (155 atoms): 1,364 s on 16 vCPUs (AMD EPYC).", "a search for a step's saddles with the learned potential PET-MAD, 2 runs (155 to 185 atoms): 2,237 to 3,084 s each on 16 vCPUs (AMD EPYC).", "a search for a fragment's poses among spectators with the learned potential PET-MAD (185 atoms): 731 s on 16 vCPUs (AMD EPYC).", "rev-vdW-DF2 search for a saddle and its ends in our DFT code, with the learned potential PET-MAD choosing the steps (185 atoms): 4,894 s on 16 vCPUs (Intel Xeon).", "r²SCAN+rVV10 single point on a slab in our DFT code, with a search for lower electronic states, 2 runs (180 to 185 atoms): 845 to 1,218 s each on 16 vCPUs (AMD EPYC, Intel Xeon).", "optB88-vdW single point on a slab in our DFT code, with a search for lower electronic states, 2 runs (180 to 185 atoms): 314 to 444 s each on 16 vCPUs (Intel Xeon).", "RPBE single point on a slab in our DFT code, with a search for lower electronic states, 2 runs (180 to 185 atoms): 266 to 559 s each on 16 vCPUs (AMD EPYC, Intel Xeon).", "rev-vdW-DF2 single point on a slab in our DFT code, with a search for lower electronic states (180 atoms): 213 s on 16 vCPUs (Intel Xeon).", "rev-vdW-DF2 force constants of an adsorbate by finite differences in our DFT code (185 atoms): 4,497 s on 16 vCPUs (Intel Xeon)."]}